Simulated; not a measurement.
{"material": "amorphous Sb₂₇In₇Se₆₆", "family": "infrared chalcogenide glasses", "design": {"base": "Se", "second": "In", "second_percent": 7, "third": "Sb", "third_percent": 27, "fourth": null, "fourth_percent": 0}, "nominal_atomic_percent": {"In": 7.0, "Sb": 27.0, "Se": 66.0}, "method": "One cell of this glass. A learned potential (a NEP) made a melt of about 100 atoms at 1400 K. The DFT code then cooled it on r²SCAN+rVV10's own forces, from 1200 to 300 K at 14 K/ps under 0.3 GPa, at Γ, with large-core PAW datasets, a cutoff of 300 eV, a smearing of 0.15 eV, steps of 10 fs and a loose convergence of the electrons. It then relaxed the atoms and the volume at 0 K, with its usual datasets. One cell's values scatter about the glass's. The load was chosen to bring six trial glasses near their measured densities when a learned potential cooled them. So fast a quench leaves more disorder than a real glass has, and the composition may really crystallise or unmix. The DFT code calculated the cells in r²SCAN+rVV10 at Γ, without spin. A cell counts as relaxed if no force is over 0.15 eV/Å. A learned potential proposes how the ions follow a strain or a field, and directions in which it slides are pinned. That can leave one cell's modulus a fifth too high. The moduli are Voigt's averages, an upper bound. Neighbours are counted within 0.4 Å of the sum of their covalent radii but not across four-membered rings, and their means are over the atoms. The mean bond length averages each kind of bond's median. The formation energy is from the elements' crystals, in the same build and at the same cutoff but on their own k-meshes, with no correction. The electrons' responses are plain r²SCAN's. ε∞ and the Born charges are by perturbation theory, on a shifted 2×2×2 mesh. The spectrum is the DFT code's, of independent electrons on a 2×2×2 mesh, with the empty bands raised by HSE06's shift. Tauc's line is fitted where α is 100,000 to 400,000 per cm. The index is at 1550 nm, from that spectrum alone. The index leaves out the defects' absorption, below the Tauc gap or under 0.25 eV in r²SCAN. From that cut up to the foot of the range of Tauc's fit, or to 0.2 eV above the cut if that is higher, ε₂ is capped by a curve of Tauc's form, (1 − cut/E)², which is scaled to meet the spectrum there, so that ε₂ falls to zero with no step. That shape is a choice. The cut, and the share of ε₂ that the cap keeps, are the whole glass's. A nearly gapless cell's index can be a fifth from the others'.", "check_against_measurements": "None of these values has been checked against measurements.", "atoms_in_the_cell": {"In": 7, "Sb": 27, "Se": 66}, "density_g_per_cm3": 5.073, "youngs_modulus_gpa": null, "mean_coordination": 2.62, "mean_bond_length_angstrom": 2.601, "formation_energy_ev_per_atom": -0.212, "static_dielectric_constant": 23.112, "refractive_index": 3.063, "tauc_gap_ev": 1.423, "bulk_modulus_gpa": null, "shear_modulus_gpa": null, "electronic_dielectric_constant": 9.475, "hse06_gap_between_levels_at_gamma_ev": 1.503, "failures": [], "structure_relaxed_by_dft": {"cubic_cell_side_angstrom": 14.494, "positions_angstrom": {"In": [[10.968, 3.653, 12.061], [12.872, 1.028, 9.687], [0.123, 2.465, 13.788], [14.318, 12.189, 7.959], [3.407, 11.116, 9.04], [9.326, 6.991, 13.562], [9.563, 6.828, 10.022]], "Sb": [[6.515, 10.707, 12.457], [2.037, 0.748, 8.156], [12.511, 2.44, 3.14], [2.809, 5.732, 7.211], [6.983, 11.689, 5.027], [7.269, 8.244, 5.966], [1.646, 6.295, 11.477], [5.217, 7.541, 10.107], [5.348, 9.099, 2.565], [9.589, 12.81, 12.785], [2.244, 10.629, 0.741], [5.328, 0.751, 5.149], [11.252, 6.905, 2.388], [8.889, 2.561, 6.299], [12.134, 10.752, 2.192], [13.42, 11.486, 12.336], [3.756, 3.183, 12.536], [6.133, 14.19, 10.334], [6.471, 4.249, 3.62], [4.341, 6.363, 0.03], [2.852, 12.165, 5.294], [2.574, 5.656, 3.511], [3.353, 0.133, 0.27], [11.291, 10.304, 9.16], [10.1, 13.433, 7.435], [7.342, 2.857, 11.916], [1.578, 0.982, 3.721]], "Se": [[12.852, 13.971, 1.174], [11.558, 0.697, 6.131], [7.912, 11.714, 14.422], [12.196, 8.803, 3.895], [6.449, 7.755, 0.583], [2.734, 7.663, 8.979], [12.183, 2.408, 7.645], [2.684, 11.503, 11.52], [11.063, 10.624, 12.713], [4.786, 11.152, 0.999], [1.572, 7.14, 5.396], [1.66, 10.461, 7.24], [4.19, 13.702, 3.274], [5.331, 2.192, 10.106], [4.558, 12.811, 12.164], [1.317, 13.068, 0.433], [8.115, 4.85, 9.114], [6.376, 3.433, 6.094], [3.321, 4.594, 10.446], [4.751, 10.383, 5.542], [12.204, 11.178, 6.864], [11.294, 6.223, 11.976], [8.752, 2.233, 3.636], [13.023, 5.769, 5.323], [7.896, 0.454, 7.427], [4.91, 6.27, 4.399], [0.153, 3.111, 4.312], [0.504, 13.937, 9.912], [9.337, 2.7, 10.204], [11.307, 4.269, 4.595], [2.626, 7.52, 1.615], [9.394, 2.953, 14.076], [8.365, 10.462, 6.86], [4.066, 13.545, 8.087], [1.713, 4.679, 13.658], [8.182, 11.85, 10.789], [0.719, 4.356, 8.042], [3.263, 2.405, 5.11], [6.986, 0.725, 3.109], [7.928, 8.086, 11.644], [14.046, 11.974, 3.626], [2.189, 1.085, 12.43], [12.742, 0.613, 13.608], [10.909, 7.949, 8.154], [6.533, 6.585, 8.004], [10.815, 12.798, 3.774], [10.504, 14.025, 1.797], [2.128, 2.166, 1.36], [11.011, 13.711, 9.874], [13.353, 5.73, 7.634], [7.765, 9.927, 3.264], [13.393, 3.046, 11.305], [0.493, 14.313, 6.358], [3.377, 7.927, 12.669], [7.075, 0.404, 12.729], [13.811, 10.221, 10.034], [14.333, 9.19, 13.17], [12.734, 3.897, 0.852], [13.552, 6.154, 1.196], [9.21, 6.6, 5.617], [1.498, 10.581, 3.487], [5.712, 9.988, 9.376], [8.338, 6.081, 3.486], [14.05, 9.092, 1.019], [8.234, 4.935, 0.263], [10.117, 8.64, 0.861]]}}, "notes_on_the_results": {"why_null": "Values of youngs_modulus_gpa, bulk_modulus_gpa and shear_modulus_gpa that aren't known to be sound are left out."}, "run_times": ["melt and quench on a learned NEP in LAMMPS, and an anneal on PET-MAD-S 1.6, of which only 4 hot melts are used here, 6 runs (100 atoms): 1,409 to 2,095 s each on 4 vCPUs (AMD EPYC).", "r²SCAN+rVV10 dynamics in the DFT code, for one of a quench's four stages, 16 runs (100 atoms): 181 to 277 s each on one H100.", "r²SCAN+rVV10 relaxation, 4 runs (100 atoms): 90 to 213 s each on 8 vCPUs (AMD EPYC).", "r²SCAN optical spectrum and HSE06 levels in the DFT code, 4 runs (100 atoms): 139 to 321 s each on 16 vCPUs (AMD EPYC, Intel Xeon).", "r²SCAN+rVV10 elastic constants in the DFT code, with the ions' moves proposed by the learned potential PET-MAD-S 1.6, 4 runs (100 atoms): 178 to 427 s each on 16 vCPUs (AMD EPYC, Intel Xeon).", "r²SCAN response to a field in the DFT code, 4 runs (100 atoms): 21 to 25 s each on one H100.", "r²SCAN+rVV10 force constants in the DFT code, along moves proposed by the learned potential PET-MAD-S 1.6, 4 runs (100 atoms): 150 to 285 s each on 16 vCPUs (AMD EPYC, Intel Xeon)."]}